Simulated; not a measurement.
{"formula": "CaNi3P2", "space_group": "C2/m", "property": "electric field gradients and quadrupole couplings", "method": {"name": "r²SCAN", "program": "our DFT code", "known_error": "In our tests on 74 crystals, 83 quadrupole couplings of various elements lay typically 10% from the measured ones, and within 25% four times in five, though small ones can be far off."}, "notes": ["The gradients are for atoms at rest. Vzz is the tensor's principal value of largest size. A coupling is the size of eQVzz/h, for the isotope's tabulated quadrupole moment Q (Stone, IAEA, INDC(NDS)-0833, 2021). A site's number counts its element's sites in the structure's order."], "caution": "Some of these results are doubtful; see the notes after them.", "structure": {"cell": {"a": 14.997, "b": 3.665, "c": 9.158, "beta": 106.7}, "sites": [["Ca", "2a", 0, 0, 0], ["Ca", "4i", 0.1534, 0, 0.6996], ["Ni", "2d", 0, 0.5, 0.5], ["Ni", "4i", 0.0492, 0, 0.3358], ["Ni", "4i", 0.2203, 0, 0.3939], ["Ni", "4i", 0.3201, 0, 0.0291], ["Ni", "4i", 0.3703, 0, 0.791], ["P", "4i", 0.2009, 0, 0.1345], ["P", "4i", 0.3609, 0, 0.5476], ["P", "4i", 0.4688, 0, 0.2254]], "relaxed_in": "r²SCAN", "starting_structure": "a calculated one from the Alexandria database"}, "values": {"sites": {"Ca1": {"Vzz_1e21_V_per_m2": -2.07, "asymmetry": 0.4, "Vzz_axis": "at 57° to its shortest bond (to P)", "isotope": "43Ca", "quadrupole_coupling_size_MHz": 2.04, "highest_NQR_line_MHz": 0.43}, "Ca2": {"Vzz_1e21_V_per_m2": 1.25, "asymmetry": 0.44, "Vzz_axis": "at 77° to its shortest bond (to P)", "isotope": "43Ca", "quadrupole_coupling_size_MHz": 1.23, "highest_NQR_line_MHz": 0.258}, "Ni1": {"Vzz_1e21_V_per_m2": -5.42, "asymmetry": 0.29, "isotope": "61Ni", "quadrupole_coupling_size_MHz": 21.2, "highest_NQR_line_MHz": 10.8}, "Ni2": {"Vzz_1e21_V_per_m2": -3.99, "asymmetry": 0.08, "isotope": "61Ni", "quadrupole_coupling_size_MHz": 15.6, "highest_NQR_line_MHz": 7.83}, "Ni3": {"Vzz_1e21_V_per_m2": 1.02, "asymmetry": 0.14, "isotope": "61Ni", "quadrupole_coupling_size_MHz": 3.99, "highest_NQR_line_MHz": 2.0}, "Ni4": {"Vzz_1e21_V_per_m2": 3.16, "asymmetry": 0.49, "isotope": "61Ni", "quadrupole_coupling_size_MHz": 12.4, "highest_NQR_line_MHz": 6.43}, "Ni5": {"Vzz_1e21_V_per_m2": -3.56, "asymmetry": 0.13, "isotope": "61Ni", "quadrupole_coupling_size_MHz": 13.9, "highest_NQR_line_MHz": 6.99}, "P1": {"Vzz_1e21_V_per_m2": -0.97, "asymmetry": 0.27}, "P2": {"Vzz_1e21_V_per_m2": -1.56, "asymmetry": 0.33}, "P3": {"Vzz_1e21_V_per_m2": 3.21, "asymmetry": 0.72}}}, "ground_state": {"method": "r²SCAN", "program": "our DFT code", "energy_above_hull_meV_per_atom": 10, "magnetic_order": "none"}, "notes_on_the_results": {"notes": ["The gradient at Ni1, Ni2, Ni3, Ni4 and Ni5 is less sure than the known error says. In our repeats of gradients over 0.3 × 10²¹ V/m² that passed our other checks, our DFT code's and VASP's sizes differed by over a quarter at 17 of 48 sites of Ni and 12 of 44 of Ir, against 4% of all others.", "At Ni1, Ni2, Ni3, Ni4, Ni5, P1, P2 and P3, a coarser mesh of k-points may change the gradient by up to a quarter, or by 0.04 × 10²¹ V/m² where it is small."]}, "run_times": {"this_property": ["Our DFT code, r²SCAN single point with electric field gradients, 2 runs (18 atoms): 32 s (432 k-points) and 62 s (960 k-points) on 16 vCPUs (AMD EPYC)."]}}